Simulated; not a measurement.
{"formula": "C30H38N6O2", "space_group": "P-1", "property": "orbital make-up of the electronic states", "method": {"name": "r²SCAN+rVV10, with Löwdin's projections of the states", "program": "our DFT code", "known_error": "In our tests on 61 crystals, our DFT code and VASP agreed within 0.05 eV on a centre and 1 point on a share nine times in ten, but another choice of orbitals often changes a share by 10 to 60% of itself, and typically moves a centre by 0.1 eV, or by 0.3 for an early metal's d and 0.7 for a metal's p."}, "notes": ["Our DFT code projects the states on free atoms' orbitals, made orthogonal by Löwdin's method, and our own script averages over energy, so counts and shares are approximate.", "A shell's centre is the mean energy of the middle 80% of its filled states, over all its element's atoms, and its marks are the means around their 10% and 90% points. Its count includes its share of the bonds, so a formally empty shell has one too.", "Energies are from the valence-band top, and states are counted down to −12 eV. A shell may have gaps between its marks, so its centre is a mean and needn't be a level. Weight in a distant band can pull a mark far out, and the centre too.", "The shares of the highest filled and the lowest empty state are means over any states that are degenerate with them. Those within 0.3 eV can differ, since a flatter band nearby can outweigh that state.", "The rest of the states lies in shells that aren't named, such as most elements' outer s, or in no orbital, as between the atoms."], "caution": "Some of these results are doubtful; see the notes after them.", "values": {"filled_shells": {"C 2p": {"electrons_per_atom": 2.7, "centre_eV": -5.85, "lower_mark_eV": -9.6, "upper_mark_eV": -2.7}, "H 1s": {"electrons_per_atom": 0.7, "centre_eV": -6.04, "lower_mark_eV": -10.1, "upper_mark_eV": -3.4}, "O 2p": {"electrons_per_atom": 4.1, "centre_eV": -5.4, "lower_mark_eV": -9.3, "upper_mark_eV": -1.9}, "N 2p": {"electrons_per_atom": 3.3, "centre_eV": -4.73, "lower_mark_eV": -8.5, "upper_mark_eV": -1.4}}, "shares_within_0.3_eV_of_the_valence_band_top_percent": {"C 2p": 53, "N 2p": 38, "H 1s": 6, "O 2p": 2, "the rest": 2}, "shares_within_0.3_eV_of_the_conduction_band_bottom_percent": {"C 2p": 74, "N 2p": 20, "H 1s": 2, "O 2p": 2, "the rest": 2}, "shares_of_the_highest_filled_state_percent": {"C 2p": 49, "N 2p": 40, "H 1s": 7, "O 2p": 2, "the rest": 2}, "shares_of_the_lowest_empty_state_percent": {"C 2p": 71, "N 2p": 22, "H 1s": 2, "O 2p": 2, "the rest": 2}}, "structure": {"cell": {"a": 8.535, "b": 8.967, "c": 10.506, "alpha": 116.28, "beta": 98.19, "gamma": 103.08}, "sites": [["C", "2i", -0.0052, 0.3399, 0.1523], ["C", "2i", 0.0222, 0.1888, 0.6603], ["C", "2i", 0.038, 0.1409, 0.7709], ["C", "2i", 0.0959, 0.2872, 0.2471], ["C", "2i", 0.1359, 0.8505, 0.4337], ["C", "2i", 0.1724, 0.2731, 0.6414], ["C", "2i", 0.1906, 0.1717, 0.8572], ["C", "2i", 0.2157, 0.4459, 0.3893], ["C", "2i", 0.2893, 0.3981, 0.5003], ["C", "2i", 0.3278, 0.3047, 0.7269], ["C", "2i", 0.3407, 0.256, 0.8381], ["C", "2i", 0.3532, 0.6357, 0.097], ["C", "2i", 0.4254, 0.9585, 0.5073], ["C", "2i", 0.4359, 0.9082, 0.6191], ["C", "2i", 0.4999, 0.7708, 0.9667], ["H", "2i", 0.0098, 0.2046, 0.2757], ["H", "2i", 0.0762, 0.9249, 0.2154], ["H", "2i", 0.0915, 0.7754, 0.9482], ["H", "2i", 0.0787, 0.5844, 0.7856], ["H", "2i", 0.0745, 0.4216, 0.1188], ["H", "2i", 0.149, 0.5371, 0.4421], ["H", "2i", 0.1356, 0.8188, 0.5228], ["H", "2i", 0.1667, 0.2067, 0.1849], ["H", "2i", 0.1962, 0.1304, 0.9395], ["H", "2i", 0.2519, 0.5826, -0.0025], ["H", "2i", 0.3184, 0.5187, 0.3657], ["H", "2i", 0.3551, 0.3031, 0.4541], ["H", "2i", 0.3745, 0.5161, 0.6001], ["H", "2i", 0.3581, 0.5267, 0.1163], ["H", "2i", 0.3246, 0.7344, 0.1904], ["H", "2i", 0.3698, 0.7347, 0.909], ["H", "2i", 0.4393, 0.3642, 0.7067], ["H", "2i", 0.444, 0.0863, 0.9791], ["H", "2i", 0.436, 0.2889, 0.1161], ["O", "2i", 0.1494, 0.3191, 0.5362], ["N", "2i", 0.2759, 0.9235, 0.4163], ["N", "2i", 0.4318, 0.8597, 0.7045], ["N", "2i", 0.4913, 0.2908, 0.9268]], "relaxed_in": "r²SCAN+rVV10", "starting_structure": "a measured one from the Crystallography Open Database"}, "ground_state": {"method": "r²SCAN+rVV10", "program": "our DFT code", "energy_above_hull_meV_per_atom": 191, "magnetic_order": "none"}, "notes_on_the_results": {"notes": ["What a shell has below the lowest energy that is counted, as in the 2s bands of N, O and F, is left out, so its count can be short. That limit may run through a band here, so the marks and centres of H 1s may depend on it.", "The remaining notes are on the crystal's structure and ground state.", "Its volume ends 8% smaller than in the measured structure from which it began. The calculation leaves out thermal and zero-point expansion.", "In our tests on crystals of molecules, so narrow a gap in r²SCAN+rVV10 was typically 25 to 40% narrower than HSE06's, which may itself be too narrow."]}, "run_times": {"this_property": ["Our DFT code, r²SCAN+rVV10 single point with density of states (76 atoms, 36 k-points, 294-point k-mesh for the density of states): 4.0 min on 16 vCPUs (Intel Xeon)."]}}